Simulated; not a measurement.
{"formula": "Sr2MgUO6", "space_group": "P2_1/c", "property": "refractive index and optical absorption", "method": {"name": "r²SCAN by independent particles, moved to HSE06's gap, without excitons, local fields, phonons or spin–orbit coupling", "program": "dft", "known_error": "In our tests on 54 crystals with direct gaps over 1.2 eV, it missed the refractive index measured below the gap by 3% on average, while Abbe numbers were about a quarter too high, and absorption near the edge was often only half the measured."}, "notes": ["The onsets share the error of HSE06's gap. In our three tests on gaps that end in an empty f level, HSE06 without spin–orbit coupling lay 0 to 1.1 eV above the measured optical gap.", "Coordinates of k are in the reciprocal axes of the conventional cell.", "The remaining notes are on the crystal's structure and ground state.", "Where empty 5f levels set the gap, that in r²SCAN can be far narrower than a hybrid functional's, and we haven't tested it against measurement.", "With spin–orbit coupling a gap in r²SCAN is usually too narrow, so it needn't be nearer the real one than the gap without."], "caution": "Some of these results are doubtful; see the notes after them.", "values": {"refractive_index_at_long_wavelengths": 1.94, "electronic_permittivity": 3.78, "refractive_index_at_589_nm": 1.98, "refractive_index_at_589_nm_by_polarisation": {"at 13° from c": 1.98, "along b": 1.98, "at 22° from a": 1.99}, "birefringence_at_long_wavelengths": 0.013, "birefringence_at_589_nm": 0.014, "abbe_number": 34, "onset_of_direct_absorption_at_1_per_μm_eV": 4.91, "onset_above_band_gap_eV": 0.87, "onset_of_direct_absorption_at_10_per_μm_eV": 5.01, "direct_absorption_at_589_nm_per_μm": 0, "efficiency_of_an_ideal_solar_cell_0.5_μm_thick_by_direct_absorption_percent": 0.0}, "structure": {"cell": {"a": 5.789, "b": 5.823, "c": 10.009, "beta": 125.16}, "sites": [["Sr", "4e", 0.2412, 0.0332, 0.7487], ["Mg", "2a", 0, 0, 0], ["U", "2d", 0.5, 0, 0.5], ["O", "4e", 0.1779, 0.2122, 0.462], ["O", "4e", 0.2468, 0.7167, 0.4592], ["O", "4e", 0.3268, 0.0186, 0.2518]], "relaxed_in": "r²SCAN", "starting_structure": "a calculated one from the Materials Project"}, "ground_state": {"method": "r²SCAN", "program": "dft", "energy_above_hull_meV_per_atom": 9, "magnetic_order": "none"}, "notes_on_the_results": {"notes": ["Every transition is moved up by 1.65 eV, which makes the least direct gap 4.04 eV, as in HSE06. That is also its band gap.", "The transition across r²SCAN's least direct gap, at the zone-boundary point k = (0.5, 0, 0), is forbidden or nearly so: its Kane energy 2|p|²/m is under 0.01 eV. No transition at that point up to 3.0 eV higher has a mean Kane energy of 1 eV.", "Direct absorption that is under 1 per μm, but can still matter in a thick piece, begins at the least direct gap of 4.04 eV.", "Some polarisation reaches 1 per μm at 4.50 eV, and at 4.93 eV all of them do, a spread of 0.43 eV. The first polarisation lies at 11° from a and the last along b, 90° apart. In between, the strongest absorption falls back to 0.56 per μm, at 4.70 eV.", "Up to 11 eV, the mean ε₂, smoothed, has peaks of 2.9 at 5.6 eV, 2.7 at 7.1 eV, 5.1 at 7.9 eV and 3.8 at 9.3 eV.", "With an empty 5f shell, the real absorption can begin far under HSE06's gap. UO₃'s begins about 1 eV under it (Wei et al., Chem. Sci. 16, 6744, 2025), and uranyl salts absorb from 2.5 eV (Skrodzki et al., Sci. Rep. 8, 11629, 2018), though our HSE06 gives UO₂F₂ a gap of 5.0 eV. If p, d or f levels of uranium form a band edge, spin–orbit coupling mixes them, which can brighten a weak or forbidden transition, though not one that parity forbids, and can shrink the spread between polarisations. r²SCAN misplaces the f levels of uranium, so the transitions from or to them are unreliable.", "Spin–orbit coupling, which is left out, narrows the least direct gap by 0.30 eV, and may move the onsets by as much."]}, "run_times": {"this_property": ["HSE06 single point with band energies (20 atoms, 36 k-points, bands at 9 k-points): 2.7 min on 16 vCPUs (AMD EPYC).", "r²SCAN single point with independent-particle optics, 2 runs (20 atoms, 75 k-points): 34 s (1 k-point for the optics, 73 empty bands) and 8.5 min (104 empty bands) on 4 vCPUs (AMD EPYC).", "Together these used 80 vCPU-minutes."]}}